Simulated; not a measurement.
{"formula": "Pd3ScO6", "space_group": "Cmmm", "property": "magnetic moments under pressure", "method": {"name": "r²SCAN, from cells of slightly less and more volume with the shape and atoms relaxed, at 0 K", "program": "dft", "known_error": "In our tests of r²SCAN on three strongly magnetic metals, the net moment's fall with pressure was within 12% of the measured one in two of them, but three times too small in YFe₂, and in 29 crystals whose d ln m/d ln V was 1 or more, another meta-GGA found no magnetic order in half, and typically differed by a factor of two in the rest."}, "notes": ["The remaining notes are on the crystal's structure and ground state.", "Without a U, r²SCAN can turn an insulating oxide or halide with moments into a metal.", "r²SCAN can give a metal moments that are too large, or that the real one lacks, and can choose the wrong order."], "caution": "The crystal's structure or ground state is in some doubt; see the notes after the results.", "structure": {"cell": {"a": 6.932, "b": 9.877, "c": 3.325}, "sites": [["Pd", "2a", 0, 0, 0], ["Pd", "4f", 0.25, 0.25, 0.5], ["Sc", "2b", 0.5, 0, 0], ["O", "4j", 0, 0.3561, 0.5], ["O", "8p", 0.2166, 0.1269, 0]], "relaxed_in": "r²SCAN", "starting_structure": "a calculated one from the Alexandria database"}, "values": {"log_moment_slope_with_log_volume": 0.07, "hydrostatic_bulk_modulus_GPa": 205}, "ground_state": {"method": "r²SCAN", "program": "dft", "energy_above_hull_meV_per_atom": 41, "magnetic_order": "antiferromagnetic", "kind_of_order_is_decided_in_this_method": false}, "notes_on_the_results": {"notes": ["With 2% less and more volume (steps of 0.02 in ln V), and the shape and atoms relaxed, in the same magnetic order, the pressure changes by +4.30 and −3.91 GPa, which is a bulk modulus of 205 GPa. Each 1% of volume changes a by 0.32%, b by 0.30% and c by 0.39%.", "The integral of the spin density's size, which is 0.09 μB per atom, changes by −0.09% when squeezed and by +0.17% when stretched, so d ln m/d ln V is 0.07.", "The remaining notes are on the crystal's structure and ground state.", "The magnetic order is undecided, since the lowest states are too close to rank with confidence."]}, "run_times": {"this_property": ["r²SCAN relaxation in a fixed cell, 8 runs (10 atoms, 768 k-points, spin-polarised): from 16 s (2 steps) to 78 s (3 steps) on 16 vCPUs, summing to 5.7 min."]}}